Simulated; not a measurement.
{"formula": "Sc2SnO2", "space_group": "I4/mmm", "property": "optical response and colour of a metal", "method": {"name": "r²SCAN", "program": "dft", "known_error": "In our tests on 21 metals, its reflectance near 633 nm missed the measured one by 4 percentage points in the median, but by 19 to 28 in copper, TiN and AuAl₂, and in an earlier test by 38 in VN."}, "notes": ["The spectrum is that of independent particles, without local fields or spin–orbit coupling. The free electrons' damping isn't calculated, but taken as 0.1 eV. The transitions between bands are smeared by 0.1 eV, and their lifetimes, which would smooth peaks and dips, are left out.", "The lowest plasmon is taken as the first energy at which ε₁ rises through zero with an ε₂ under 2, or under 5 if that zero is sharp. The strongest peak of energy loss can lie far higher."], "structure": {"cell": {"a": 3.577, "c": 13.345}, "sites": [["Sc", "4e", 0, 0, 0.3259], ["Sn", "2a", 0, 0, 0], ["O", "4d", 0, 0.5, 0.25]], "relaxed_in": "r²SCAN", "starting_structure": "a calculated one from the Alexandria database"}, "values": {"unscreened_plasma_energy_of_free_electrons_eV": 5.39, "least_unscreened_plasma_energy_over_polarisations_eV": 0.48, "polarisation_of_plasmon_and_onset": "across c", "lowest_plasmon_eV": 5.42, "interband_onset_eV": null, "reflectance_percent": {"450 nm": 33, "550 nm": 37, "633 nm": 38, "650 nm": 38}, "permittivity_at_633_nm": {"ε1": 2.9, "ε2": 5.0}, "dip_in_reflectance": {"wavelength_nm": 420, "reflectance_percent": 31}, "interband_ε2": {"0.5 eV": 3.3, "0.75 eV": 1.3, "1 eV": 0.71, "1.25 eV": 0.46, "1.5 eV": 0.57, "2 eV": 4.8, "3 eV": 7.4, "5 eV": 5.1}, "colour_CIELAB": {"L*": 67, "a*": 0, "b*": 5, "C*": 5}, "sunlight_absorbed_by_an_opaque_piece_percent": 47, "daylight_through_a_10_nm_film_percent": 49, "width_of_hyperbolic_range_eV": 1.41, "absorption_of_a_small_sphere_in_water_um2_per_um3": {"400 to 700 nm": 22, "700 to 1350 nm": 8.1}, "mean_interband_ε2_from_800_to_2500_nm": 1.0}, "ground_state": {"method": "r²SCAN", "program": "dft", "energy_above_hull_meV_per_atom": 82, "magnetic_order": "none"}, "notes_on_the_results": {"notes": ["A reflectance is a flat surface's at normal incidence, and the colour is that of its mirror reflection in daylight. They and ε are means over polarisations. The film is free-standing, and the sunlight is AM1.5G. The sphere is far smaller than the wavelength, and a value for a range is a mean over photon energy. The dip is the lowest clear local minimum from 390 to 750 nm, and its place is only rough.", "The crystal is so anisotropic that the film is calculated from the whole tensor of ε, and not from its mean. The film's value is the daylight that passes through flat grains which are much wider than the wavelength, averaged over all their orientations, for unpolarised light that falls face on. A single crystal 10 nm thick would pass 45 to 54%, depending on its orientation. A film whose grains are far smaller than its thickness would pass 50%, by Bruggeman's effective medium. We haven't tested either model of the grains against a measured film, and grains of a size between them can give a value outside both.", "The free electrons' plasma energy is 5.39 eV (6.6 across c and 0.5 along c). The plasmon is given for light polarised across c, where the crystal conducts best. That polarisation's ε₁ first rises through zero at 2.48 eV, but with an ε₂ of 6.1 that is too damped to count as a plasmon. The lowest zero that is sharp, or has little loss, is the plasmon at 5.42 eV. By axis, the lowest plasmons are: 5.42 eV (a zero at 2.48 eV is too damped) across c and none under 8 eV (a zero at 0.12 eV is too damped) along c.", "Up to 8 eV, the mean ε₂ of the transitions between bands has local peaks of 14 at 3.3 eV and 4.4 at 5.8 eV. For light polarised across c, the ε₂ of the transitions between bands is already over 1 at 0.3 eV, the lowest energy that is looked at, so no onset is given. But it falls under 1 higher up. Counting only energies below 5 eV, it stays there longest from 0.98 eV, and that stretch ends at 1.61 eV. A clear window, in which it stays under 1 just above the plasmon, is looked for only where the plasmon lies under 5 eV.", "At 633 nm, by axis, ε is −1.7 + 6.6i across c and 12 + 2.0i along c. Depending on the polarisation, it reflects 42% across c and 31% along c, a contrast of 11 points.", "Between 0.5 and 5 eV, a small sphere of it in water absorbs with its most prominent peak at 1.68 eV, where its cross-section for each volume is 40 μm² per μm³ and ε is −4.2 + 2.8i for the polarisation that absorbs most. By 5 eV that cross-section has risen further, to 79. The sphere's plasmon needs ε₁ near −3.5 and a small ε₂.", "From 0.3 eV, the lowest energy that is looked at, to 1.71 eV the crystal is hyperbolic: ε₁ is negative for one polarisation and positive for another, and in both larger in size than ε₂. The loss matters least at 1.18 eV, where ε is −24 + 3.3i across c and 9.6 + 0.25i along c. Its upper end is set by the negative ε₁, and just beyond it ε is −3.2 + 3.5i across c."]}, "run_times": {"this_property": ["r²SCAN single point with independent-particle optics (5 atoms, 800 k-points, 36 empty bands): 6.2 min on 4 vCPUs (AMD EPYC)."]}}